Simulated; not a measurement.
{"formula": "Na2HgIn3", "space_group": "Pmm2", "property": "orbital make-up of the electronic states", "method": {"name": "r²SCAN, with Löwdin's projections of the states", "program": "our DFT code", "known_error": "In our tests on 61 crystals, our DFT code and VASP agreed within 0.05 eV on a centre and 1 point on a share nine times in ten, but another choice of orbitals often changes a share by 10 to 60% of itself, and typically moves a centre by 0.1 eV, or by 0.3 for an early metal's d and 0.7 for a metal's p."}, "notes": ["Our DFT code projects the states on free atoms' orbitals, made orthogonal by Löwdin's method, and our own script averages over energy, so counts and shares are approximate.", "A shell's centre is the mean energy of the middle 80% of its filled states, over all its element's atoms, and its marks are the means around their 10% and 90% points. Its count includes its share of the bonds, so a formally empty shell has one too.", "Energies are from the Fermi level, and states are counted down to −17 eV. A shell may have gaps between its marks, so its centre is a mean and needn't be a level. Weight in a distant band can pull a mark far out, and the centre too.", "Densities of states are of both spins, and are converged to about 5%, except beside narrow peaks and in dips. Those at the Fermi level are averaged over about 0.1 eV, so beside a steep edge they take in its tail.", "The rest of the states lies in shells that aren't named, such as most elements' outer s, or in no orbital, as between the atoms. Most metals' empty p shells aren't projected on, so their neighbours' counts and shares take in part of that weight.", "These states are calculated without spin–orbit coupling, which would split Hg 5d and In 5p."], "values": {"filled_shells": {"Hg 5d": {"electrons_per_atom": 9.9, "centre_eV": -7.68, "lower_mark_eV": -8.0, "upper_mark_eV": -7.2}, "In 5s": {"electrons_per_atom": 1.3, "centre_eV": -5.47, "lower_mark_eV": -8.1, "upper_mark_eV": -1.9}, "In 5p": {"electrons_per_atom": 2.3, "centre_eV": -2.5, "lower_mark_eV": -6.5, "upper_mark_eV": -0.4}}, "states_at_the_fermi_level_per_eV_per_atom": 0.32, "mean_states_per_eV_per_atom_in_ranges_from_the_fermi_level": {"−1.5 to 0 eV": 0.36, "−0.3 to 0 eV": 0.34, "0 to 0.3 eV": 0.3, "0 to 1.5 eV": 0.37}, "shares_at_the_fermi_level_percent": {"In 5p": 80, "In 5s": 7, "Hg 5d": 1, "the rest": 12}, "states_at_the_fermi_level_per_eV_per_atom_of_its_element": {"Hg 5d": 0.015, "In 5s": 0.046, "In 5p": 0.52}}, "structure": {"cell": {"a": 3.484, "b": 5.019, "c": 8.725}, "sites": [["Na", "1a", 0, 0, 0], ["Na", "1b", 0, 0.5, 0.4852], ["Hg", "1c", 0.5, 0, 0.3248], ["In", "1c", 0.5, 0, 0.655], ["In", "1d", 0.5, 0.5, 0.1619], ["In", "1d", 0.5, 0.5, 0.8257]], "relaxed_in": "r²SCAN", "starting_structure": "a calculated one from the Alexandria database"}, "ground_state": {"method": "r²SCAN", "program": "our DFT code", "energy_above_hull_meV_per_atom": 11, "magnetic_order": "none"}, "notes_on_the_results": {"notes": ["Within 1.5 eV of the Fermi level the density of states, per eV and atom and averaged over about 0.1 eV, is highest (0.44) at +0.85 eV. Within 1.5 eV of the Fermi level it is lowest (0.30) at +0.25 eV."]}, "run_times": {"this_property": ["Our DFT code, r²SCAN single point with density of states (6 atoms, 280 k-points, 1,976-point k-mesh for the density of states): 35 s on 16 vCPUs (Intel Xeon)."]}}